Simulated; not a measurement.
{"material": "amorphous Al₅₅Si₄₀B₅ oxide", "nominal_atomic_percent": {"Al": 20.37, "B": 1.85, "O": 62.96, "Si": 14.81}, "how_its_cells_were_made": "The learned potential PET-MAD-S 1.6 cooled 6 melts of about 99 atoms (starting temperature 3900 to 4400 K) at 110 to 120 K/ps, with its pressure corrected to DFT's, to 45% of their starting temperature, and then to 300 K in a few ps. VASP, in r²SCAN+rVV10 without spin, then relaxed each glass's atoms and volume at 0 K. Springs kept the hot anions from pairing. So fast a quench leaves more disorder than a real glass has, and the composition may really crystallise or unmix.", "cell": "Number 2 of 6. One cell's values scatter about the glass's.", "atoms_in_the_cell": {"Al": 20, "B": 2, "O": 61, "Si": 14}, "structure": {"method": "A learned potential's quench, last relaxed in r²SCAN+rVV10 by our DFT code.", "cubic_cell_side_angstrom": 10.772, "positions_angstrom": {"Al": [[7.17, 8.3, 9.53], [0.33, 0.91, 4.49], [1.98, 4.15, 7.4], [4.57, 10.57, 4.41], [3.45, 5.67, 9.79], [7.72, 5.95, 7.54], [0.57, 7.12, 3.57], [3.09, 5.78, 5.06], [7.04, 0.86, 9.34], [1.43, 3.72, 2.93], [3.03, 8.3, 3.21], [2.51, 7.36, 7.36], [7.06, 3.34, 7.15], [1.28, 4.58, 10.71], [8.65, 9.1, 2.49], [7.76, 9.18, 7.31], [0.82, 9.59, 8.69], [1.88, 7.88, 0.53], [9.9, 9.07, 4.87], [6.03, 0.96, 6.43]], "B": [[10.01, 4.59, 2.59], [7.02, 10.16, 4.68]], "O": [[3.55, 7.21, 8.84], [6.91, 4.62, 8.53], [7.24, 9.96, 8.8], [2.45, 5.76, 6.73], [10.31, 10.64, 9.04], [10.32, 4.82, 10.55], [0.64, 8.71, 10.3], [3.26, 9.95, 3.6], [6.35, 1.77, 7.96], [5.96, 2.19, 2.45], [0.28, 5.32, 3.15], [3.32, 8.58, 6.47], [7.73, 5.88, 10.55], [7.09, 5.08, 6.13], [4.4, 0.15, 6.26], [10.43, 0.77, 2.87], [7.11, 10.31, 6.16], [0.81, 7.94, 7.76], [4.22, 2.02, 4.31], [6.82, 3.5, 0.28], [5.03, 5.23, 10.23], [4.54, 9.66, 8.57], [4.73, 5.91, 5.43], [2.31, 4.43, 9.14], [5.95, 4.16, 3.89], [1.63, 2.18, 4.1], [7.07, 7.58, 7.83], [9.29, 9.7, 0.99], [8.3, 9.9, 4.12], [7.11, 8.41, 2.13], [10.74, 7.23, 5.35], [3.0, 3.02, 6.48], [3.23, 8.84, 0.06], [1.57, 7.99, 2.21], [10.3, 1.7, 5.8], [9.89, 8.18, 3.33], [9.43, 6.22, 7.54], [6.19, 0.62, 4.35], [0.07, 2.33, 8.45], [6.35, 2.54, 5.67], [2.14, 6.2, 0.1], [2.74, 4.29, 4.15], [4.57, 7.58, 2.78], [9.87, 7.14, 0.85], [5.69, 8.03, 10.3], [0.5, 10.06, 5.02], [8.34, 1.84, 1.66], [8.9, 5.06, 2.0], [2.17, 10.4, 7.98], [8.74, 3.28, 7.14], [1.9, 3.76, 1.3], [10.38, 3.25, 2.55], [6.8, 6.69, 4.04], [8.52, 1.69, 9.53], [10.63, 1.69, 0.29], [6.28, 0.95, 0.13], [5.93, 9.17, 4.37], [0.46, 4.04, 6.63], [2.27, 7.07, 4.28], [8.9, 8.2, 9.56], [9.3, 8.73, 6.6]], "Si": [[10.25, 2.81, 6.95], [4.3, 8.52, 9.71], [9.84, 8.56, 0.02], [10.28, 7.37, 6.87], [10.07, 1.39, 9.53], [5.81, 2.53, 4.03], [6.83, 2.09, 1.11], [6.55, 4.77, 10.15], [3.55, 9.94, 7.3], [6.07, 7.91, 3.23], [2.92, 2.81, 4.9], [9.2, 5.7, 0.51], [9.93, 1.77, 1.76], [6.14, 5.45, 4.85]]}}, "density": {"method": "The volume that VASP's r²SCAN+rVV10 gave after the learned potential's quench.", "known_error": "It was 4% from the measured density (root mean square) in 45 oxide glasses and dense films.", "g_per_cm3": 2.56}, "thermal_conductivity": {"method": "Calculated by the harmonic theory of Allen and Feldman, in r²SCAN+rVV10 without spin, by our plane-wave PAW DFT code. That relaxed the cell's atoms again at its volume, to 0.003 eV/Å, and found its force constants by perturbation theory, at 500 eV and Γ. They were interpolated to 4×4×4 wavevectors, with the long-ranged forces of the Born charges. A mode's diffusivity sums its couplings to the others by the heat flux, and we gave that sum's delta function a Gaussian's standard deviation of 1.6 meV, which is four spacings of the lower half of the modes. The modes have Bose–Einstein statistics, and the structure is frozen at every temperature. Anharmonicity, the long free paths of sound waves, any electrons' heat and a film's interfaces are left out.", "known_error": "It usually reads low, and it failed its check on films. For about 55 bulk oxide glasses at room temperature, it gave a median 0.8 of the measured value, and 0.65 to 1.1 for eight in ten. About a quarter of those were measured as diffusivities, which we multiplied by our own heat capacities. For 19 oxide and nitride films the median was 0.8 too, but that range was 0.5 to 1.6, and it predicted the changes between one laboratory's films no better than assuming none. In–Zn and In–Ga–Zn oxides read 0.45 to 0.75, and no oxide of Hf or Zr could be checked. Other temperatures are nearly unchecked, and the cold values can be much lower still, as Si₃N₄'s was at 100 K.", "cautions": ["Some of these results are doubtful; see the notes after them."], "at_300_k_w_per_m_k": 1.01, "along_x_y_and_z_at_300_k_w_per_m_k": [1.04, 0.973, 1.02], "by_temperature_w_per_m_k": {"100 K": 0.472, "150 K": 0.675, "200 K": 0.822, "250 K": 0.93, "300 K": 1.01, "400 K": 1.12, "500 K": 1.18, "600 K": 1.23}, "notes_on_the_results": {"cautions": ["In this cell, some interpolated modes away from Γ are imaginary, and are left out.", "In this cell, halving or doubling the Gaussian changes the value at 100 K by 17%."]}}, "dielectric_response": {"method": "Perturbation theory in r²SCAN+rVV10 by our DFT code, on a shifted 2×2×2 mesh, with the ions' part from the harmonic modes at Γ. One soft mode can dominate that part in a cell.", "known_error": "These weren't themselves checked against measurements. In 356 oxide cells both constants were a median 2% above those of a method in VASP, whose static constant erred by about 25% against measured oxides. That one was 1.6 to 1.8 times too high for five of nine films with much La or Zr, and only 0.4 to 0.6 of the four highest measured constants, those of Nb₂O₅, SrTa₂O₆, LaLuO₃ and a bismuth borate.", "electronic_dielectric_constant": 2.41, "static_dielectric_constant": 5.85, "mean_born_charges_e": {"Al": 2.67, "B": 2.21, "O": -1.68, "Si": 3.18}}, "run_times": ["r²SCAN+rVV10 relaxation, perturbation theory with a field and Allen–Feldman sums in our DFT code (97 atoms): 361 s on 16 vCPUs (AMD EPYC)."]}